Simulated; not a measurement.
{"formula": "Sr2RhHfO6", "space_group": "C2/m", "property": "magnetic moments under pressure", "method": {"name": "r²SCAN, from cells of slightly less and more volume with the shape and atoms relaxed, at 0 K", "program": "dft", "known_error": "In our tests of r²SCAN on three strongly magnetic metals, the net moment's fall with pressure was within 12% of the measured one in two of them, but three times too small in YFe₂, and in 29 crystals whose d ln m/d ln V was 1 or more, another meta-GGA found no magnetic order in half, and typically differed by a factor of two in the rest."}, "notes": ["The values leave out spin–orbit coupling.", "The remaining notes are on the crystal's structure and ground state.", "Without a U, r²SCAN can turn an insulating oxide or halide with moments into a metal.", "The magnetic orders were compared without spin–orbit coupling, which is strong on Rh, and can change which is lowest.", "r²SCAN can give a metal moments that are too large, or that the real one lacks, and can choose the wrong order."], "caution": "Some of these results are doubtful; see the notes after them.", "values": {"log_moment_slope_with_log_volume": 0.13, "hydrostatic_bulk_modulus_GPa": 177}, "structure": {"cell": {"a": 9.782, "b": 5.649, "c": 5.696, "beta": 125.46}, "sites": [["Sr", "4i", 0.2511, 0, 0.7546], ["Rh", "2a", 0, 0, 0], ["Hf", "2d", 0, 0.5, 0.5], ["O", "4i", 0.2453, 0, 0.2998], ["O", "8j", 0.0287, 0.2461, 0.7829]], "relaxed_in": "r²SCAN", "starting_structure": "a calculated one, made by putting other elements into a structure from the Materials Project or the Crystallography Open Database and relaxing it with the learned potential PET-OMat"}, "ground_state": {"method": "r²SCAN", "program": "dft", "energy_above_hull_meV_per_atom": 0, "magnetic_order": "ferromagnetic"}, "notes_on_the_results": {"notes": ["With 2% less and more volume (steps of 0.02 in ln V), and the shape and atoms relaxed, in the same magnetic order, the pressure changes by +3.70 and −3.39 GPa, which is a bulk modulus of 177 GPa. Each 1% of volume changes a by 0.33%, b by 0.37% and c by 0.27%, and the angles too.", "The integral of the spin density's size, which is 0.11 μB per atom, changes by −0.25% when squeezed and by +0.26% when stretched, so d ln m/d ln V is 0.13. The net moment doesn't change.", "Its elastic constants didn't settle whether the structure is mechanically stable, and these results are for it with its symmetry kept."]}, "run_times": {"this_property": ["r²SCAN relaxation in a fixed cell, 7 runs (10 atoms, 9×9×9 k-mesh, spin-polarised): from 27 s (1 step) to 60 s (4 steps) on 16 vCPUs (AMD EPYC), summing to 5.0 min."]}}